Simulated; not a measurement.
{"formula": "Sc2PtAlS", "space_group": "P4/nmm", "property": "optical response and colour of a metal", "method": {"name": "r²SCAN", "program": "dft", "known_error": "In our tests on 21 metals, its reflectance near 633 nm missed the measured one by 4 percentage points in the median, but by 19 to 28 in copper, TiN and AuAl₂, and in an earlier test by 38 in VN."}, "notes": ["The spectrum is that of independent particles, without local fields or spin–orbit coupling. The free electrons' damping isn't calculated, but taken as 0.1 eV. The transitions between bands are smeared by 0.1 eV, and their lifetimes, which would smooth peaks and dips, are left out.", "A reflectance is a flat surface's at normal incidence, and the colour is that of its mirror reflection in daylight. They and ε are means over polarisations. The film is free-standing and has that mean ε, and the sunlight is AM1.5G. The sphere is far smaller than the wavelength, and a value for a range is a mean over photon energy. The dip is the lowest clear local minimum from 390 to 750 nm, and its place is only rough.", "The lowest plasmon is taken as the first energy at which ε₁ rises through zero with an ε₂ under 2, or under 5 if that zero is sharp. The strongest peak of energy loss can lie far higher. Over 8 eV ε₁ often grazes zero, so the plasmon can be many eV wide, and another zero could have counted. Its energy hasn't been tested against measurement."], "values": {"unscreened_plasma_energy_of_free_electrons_eV": 4.03, "least_unscreened_plasma_energy_over_polarisations_eV": 1.83, "polarisation_of_plasmon_and_onset": "across c", "lowest_plasmon_eV": 17.32, "interband_onset_eV": null, "reflectance_percent": {"450 nm": 37, "550 nm": 40, "633 nm": 52, "650 nm": 54}, "permittivity_at_633_nm": {"ε1": -2.8, "ε2": 10}, "dip_in_reflectance": {"wavelength_nm": 550, "reflectance_percent": 39}, "interband_ε2": {"0.5 eV": 42, "0.75 eV": 27, "1 eV": 29, "1.25 eV": 20, "1.5 eV": 18, "2 eV": 9.6, "3 eV": 9.2, "5 eV": 7.5}, "plasmonic_quality_−ε1/ε2_at_633_nm": 0.27, "colour_CIELAB": {"L*": 71, "a*": 4, "b*": 5, "C*": 6}, "sunlight_absorbed_by_an_opaque_piece_percent": 45, "daylight_through_a_10_nm_film_percent": 41, "width_of_hyperbolic_range_eV": 0.09, "absorption_of_a_small_sphere_in_water_um2_per_um3": {"400 to 700 nm": 23, "700 to 1350 nm": 7.0}, "mean_interband_ε2_from_800_to_2500_nm": 26}, "structure": {"origin_choice": 2, "cell": {"a": 3.807, "c": 12.386}, "sites": [["Sc", "2c", 0.25, 0.25, 0.1995], ["Sc", "2c", 0.25, 0.25, 0.6169], ["Pt", "2c", 0.25, 0.25, 0.8527], ["Al", "2a", 0.75, 0.25, 0], ["S", "2c", 0.25, 0.25, 0.4054]], "relaxed_in": "r²SCAN", "starting_structure": "a calculated one from the Alexandria database"}, "ground_state": {"method": "r²SCAN", "program": "dft", "energy_above_hull_meV_per_atom": 93, "magnetic_order": "none"}, "notes_on_the_results": {"notes": ["The free electrons' plasma energy is 4.03 eV (4.8 across c and 1.8 along c). The plasmon is given for light polarised across c, where the crystal conducts best. That polarisation's ε₁ first rises through zero at 2.19 eV, but with an ε₂ of 8.2 that is too damped to count as a plasmon. The lowest zero that is sharp, or has little loss, is the plasmon at 17.32 eV.", "Up to 8 eV, the mean ε₂ of the transitions between bands has a local peak of 8.9 at 4.0 eV. For light polarised across c, the ε₂ of the transitions between bands is already over 1 at 0.3 eV, the lowest energy that is looked at, so no onset is given. A clear window, in which it stays under 1 just above the plasmon, is looked for only where the plasmon lies under 5 eV.", "At 633 nm, by axis, ε is −4.7 + 8.5i across c and 1.2 + 14i along c. Depending on the polarisation, it reflects 55% across c and 46% along c, a contrast of 9 points.", "Between 0.5 and 5 eV, a small sphere of it in water absorbs with its most prominent peak at 3.24 eV, where its cross-section for each volume is 34 μm² per μm³ and ε is 0.73 + 6.3i for the polarisation that absorbs most. By 5 eV that cross-section has risen further, to 50. The sphere's plasmon needs ε₁ near −3.5 and a small ε₂.", "From 0.83 eV to 0.92 eV the crystal is hyperbolic: ε₁ is negative for one polarisation and positive for another, and in both larger in size than ε₂. The loss matters least at 0.88 eV, where ε is −27 + 27i across c and 29 + 24i along c. Its lower end is set by the positive ε₁, and just beyond it ε is 22 + 23i along c. Its upper end is set by the negative ε₁, and just beyond it ε is −24 + 24i across c."]}, "run_times": {"this_property": ["r²SCAN single point with independent-particle optics (10 atoms, 324 k-points, 162-point k-mesh for the optics, 135 bands, k·p interpolation between the k-points): 64 s on 4 vCPUs (AMD EPYC)."]}}